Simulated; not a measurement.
{"fragment": "H2", "formula": "H2", "covered_by": "PhEt*, 3 in the cell, or 1.9 a nm²", "abbreviations": {"PhEt": "ethylbenzene, C8H10"}, "face": "Ru(0001)", "about": "Part of a network of reactions for the thermal atomic layer deposition of Ru on itself. The slab was cut from the crystal at rev-vdW-DF2's lattice (a = 2.711, c = 4.276 Å), and is 6.4 Å thick, with its lowest 50% of atoms held. In rev-vdW-DF2's tests of this slab with Cl, CO and an adatom, a finer k-mesh than the energies' moved an energy of adsorption by up to 0.01 eV (0.5%), a wider cell (where the site was the same) by 0.01 eV (0.6%), and more held layers by 0.07 eV (3.3%), where the percentages are of those energies' mean size.", "method": "Plane-wave PAW DFT in our DFT code. rev-vdW-DF2 made the structures and vibrations, from starts that learned potentials proposed, and r²SCAN+rVV10, optB88-vdW and RPBE are single points on those structures. optB88-vdW is close kin to rev-vdW-DF2, so their agreement shows little. RPBE has no dispersion, so it binds large fragments too weakly, to the slab and to each other. A star marks what is adsorbed. Energies are electronic, with no zero-point energy unless they say so. PET-MAD ran with D3 dispersion. The slab is Ru100, with its lowest 50 atoms held, in a cell of 1.59 nm² by 25 Å, with a dipole correction. Its k-mesh is 2×2 shifted for structures and 3×3 shifted for energies, which are extrapolated from a Gaussian smearing of 0.2 eV. Each energy had a search for lower electronic states. rev-vdW-DF2's also tested for a magnet, and the other methods have spin only where it found one. In a bond or a structure the slab's atoms are marked (s) and the layer's (l), and z is from the slab's highest atom under the layer alone. Atoms count as bonded within 1.22 times the sum of their covalent radii plus 0.1 Å, and hollows of different stacking aren't told apart. Wavenumbers are with the slab held still, so by the reduced mass the stretch of a bond to one of its atoms is too low, by up to about half where that atom is much the lighter. The layer is held still too, so the stretch of a heavy atom's bond to one of its light atoms can be several times too low. The layer's copies are spectators, and whatever the equation names is added to them. Every structure has that same count, which stay whole on the slab but are arranged anew, and its energy is taken against the layer alone, as its own search arranged it, which needn't be the lowest way. What is added can squeeze the spectators into the rest of a small cell, which can cost more than on a wide face at this coverage. Only a metal atom that is added, bare or in a complex, may bond to spectators, and not if one of its ligands is their like. Any other bond to one counts as another species, and so as another step. Whether such a layer would form, or last at a process's temperature, isn't tested here.", "the_layer_alone_in_rev-vdW-DF2": {"copies_by_their_bonds": {"C to 1 Ru (×5)": 2, "C to 1 Ru (×6)": 1}}, "known_errors": ["Against 9 binding energies of H, O and small molecules on Ru, Rh and Ir, derived from measurements, the mean absolute error was 0.33 eV (29% of the mean size) in rev-vdW-DF2, 0.49 (43%) in r²SCAN+rVV10, 0.33 (29%) in optB88-vdW and 0.29 (25%) in RPBE. In rev-vdW-DF2, all of them were too strong. RPBE's error is mostly that of NH₃ and two alkanes, which it binds too weakly or not at all. In rev-vdW-DF2, 7 differences between them of over 0.2 eV (0.61 on average) were 25% off, and 100% had the right sign. So rev-vdW-DF2 missed our pass mark (0.2 eV and 25%, with differences under 50% off and 85% right in sign). Trends between faces are barely tested. No measured case had a halogen, a precursor or a large ligand, or was on Mo or a compound.", "That check is of clean faces. Among spectators only two values were checked, water's binding among O on Ru and CO's barrier to burning among O on Rh (with 0.44 of a layer, against the measured 0.5), and the mean absolute error was 0.18 eV (20% of the mean size) in rev-vdW-DF2, 0.33 (37%) in r²SCAN+rVV10, 0.18 (21%) in optB88-vdW and 0.27 (30%) in RPBE. These are too few for a pass.", "A lower arrangement may exist. A fragment that is no step's reactant has seldom had such a start.", "Of 161 random states and tops on covered faces, a search twice as long from another seed found one lower by over 0.1 eV for 29 (18%), by 1.12 eV at most, and only a higher one for 25. It found one for 1 of the 2 that had none.", "In 14 random cases with no spin in the narrower cells, VASP's r²SCAN+rVV10 gave the saddles' heights over their two ends within 0.008 eV of this program's on average (1.0% of their mean size), and 0.04 eV at worst."], "search": "The learned potential PET-MAD relaxed 56 starts, and then 32 changes to the lowest. The starts brought the free molecule down onto the layer or into a hole in it, or took its poses from the clean face, so a lower form may lie behind a barrier. Some were set aside, as it broke up (2 starts). Another learned potential relaxed the lowest again. DFT relaxed 5 of the proposed structures.", "reaction": "H2(g) → H2*", "its_energy_eV": {"covered": {"rev-vdW-DF2": -0.42, "r²SCAN+rVV10": -0.58, "optB88-vdW": -0.33, "RPBE": -0.07, "range": "0.51 eV, 146% of their mean size (0.25 eV without RPBE)", "signs": "agree"}, "clean": {"rev-vdW-DF2": -0.52, "r²SCAN+rVV10": -0.69, "optB88-vdW": -0.44, "RPBE": -0.28}}, "rise_from_the_clean_face_eV": {"rev-vdW-DF2": 0.11, "r²SCAN+rVV10": 0.11, "optB88-vdW": 0.11, "RPBE": 0.22, "range": "0.11 eV, 80% of their mean size (0.00 eV without RPBE)", "signs": "agree"}, "entrance": "PET-MAD pressed the molecule through the layer onto the slab and lifted it off in several ways, and DFT relaxed only the highest point of the lowest one or two, with the height of its centre held and springs that keep its bonds from stretching far, which can raise it. A point whose layer then moved by over 0.8 Å is passed over, so the easiest way in may be lower. It lay 6.5 Å from the slab, and at -0.02 eV against the free molecule in rev-vdW-DF2. So no clear barrier over the gas was seen, but the potential may hide one further in. The layer moved by up to 0.5 Å in that relaxation, so a point further in may lie higher.", "in_rev-vdW-DF2": {"bonded": "H to 1 Ru (×2)", "bonded_on_the_clean_face": "H to 1 Ru (×2)", "bonds_to_the_slab_Å": {"H1–Ru(s)": [1.73], "H2–Ru(s)": [1.71]}, "own_bonds_Å": {"H1–H2": 0.93}, "bader_charge_e": -0.08, "bader_charges_e": {"H1": -0.06, "H2": -0.02}, "work_function_eV": {"the_layer_alone": 3.49, "with_it": 3.47}, "wavenumbers_cm-1": "246 264 444 810 1751 2235", "to_the_nearest_spectators_Å": ["H2–H(l) 2.14", "H1–H(l) 2.18", "H2–H(l) 2.37"], "structure_Å": "H1 0.00 0.00 1.63; H2 0.45 0.80 1.49; Ru(s) 0.13 0.22 -0.08; H(l) -0.47 2.45 2.51; H(l) -1.44 -1.37 2.50; H(l) 2.30 -0.32 2.49"}, "notes": ["Some of the clean face's values are from a cell of another width."], "doubts": ["Some of these results are doubtful; see the notes after them."], "notes_on_the_results": {"doubts": ["In rev-vdW-DF2 1 of 5 starts of H2* didn't stay as they were. The lowest of those became 2 H*, 0.56 eV below the given state, which may be short-lived.", "On PET-MAD 9 of 40 starts of H2* on the clean face broke up, so it may split as it lands. Its state is only the lowest that stayed whole."]}, "run_times": ["a search for a fragment's layers with the learned potential PET-MAD (208 atoms): 3,954 s on 16 vCPUs (AMD EPYC).", "anneals by molecular dynamics, and relaxations with a learned potential, and not DFT (154 atoms): 134 s on one shared H100.", "relaxations with a learned potential, and not DFT, 2 runs (154 to 156 atoms): 1 to 2 s each on one shared H100.", "rev-vdW-DF2 relaxation of a slab in our DFT code, 9 runs (154 to 156 atoms): 283 to 1,867 s each on 16 vCPUs (AMD EPYC, Intel Xeon).", "rev-vdW-DF2 single point on a slab in our DFT code, with a search for lower electronic states, 4 runs (154 to 156 atoms): 143 to 3,386 s each on 16 vCPUs (AMD EPYC, Intel Xeon).", "a search for a fragment's poses with the learned potential PET-MAD (102 atoms): 235 s on 16 vCPUs (AMD EPYC).", "a search for a fragment's poses among spectators with the learned potential PET-MAD (156 atoms): 990 s on 16 vCPUs (Intel Xeon).", "r²SCAN+rVV10 single point on a slab in our DFT code, with a search for lower electronic states, 3 runs (154 to 156 atoms): 309 to 686 s each on 16 vCPUs (AMD EPYC, Intel Xeon).", "optB88-vdW single point on a slab in our DFT code, with a search for lower electronic states, 3 runs (154 to 156 atoms): 100 to 382 s each on 16 vCPUs (AMD EPYC, Intel Xeon).", "RPBE single point on a slab in our DFT code, with a search for lower electronic states, 3 runs (154 to 156 atoms): 89 to 129 s each on 16 vCPUs (AMD EPYC).", "rev-vdW-DF2 force constants of an adsorbate by finite differences in our DFT code (156 atoms): 472 s on 16 vCPUs (AMD EPYC).", "rev-vdW-DF2 relaxation with a molecule's height held in our DFT code, with the learned potential PET-MAD choosing the steps, 2 runs (156 atoms): 221 to 826 s each on 16 vCPUs (AMD EPYC, Intel Xeon)."]}